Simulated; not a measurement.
{"formula": "Ag2CO3", "space_group": "P2_1/m", "property": "self-trapping of a carrier as a small polaron", "of": {"carrier": "electron"}, "method": {"name": "r²SCAN supercell at one k-point, searched from several distortions in PBEsol, with the carrier's self-interaction avoided by taking its energy from an orbital of the distorted, neutral cell and its forces from a run with a twentieth of it", "program": "VASP 6.6.1, with our DFT code for the permittivities", "known_error": "In 34 cases in oxides and halides, of which only three were free holes, it agreed with measurement on whether a carrier traps itself."}, "notes": ["A starting distortion around a single atom was calculated for Ag, and for no other element.", "The remaining notes are on the crystal's structure and ground state.", "r²SCAN puts Cu's and Ag's filled d levels too high, so such a compound's gap is typically 0.8 to 1.5 eV too narrow, and can close."], "values": {"trapping_energy_eV": 0.0}, "structure": {"cell": {"a": 3.182, "b": 9.643, "c": 4.901, "beta": 93.57}, "sites": [["Ag", "4f", 0.2359, 0.0716, 0.2007], ["C", "2e", 0.7958, 0.25, 0.715], ["O", "2e", 0.9721, 0.25, 0.9607], ["O", "4f", 0.2915, 0.6348, 0.4066]], "relaxed_in": "r²SCAN", "starting_structure": "a measured one from the Crystallography Open Database"}, "ground_state": {"method": "r²SCAN", "program": "our DFT code", "energy_above_hull_meV_per_atom": 0, "magnetic_order": "none"}, "notes_on_the_results": {"notes": ["The supercell has 72 atoms, and its images lie 9.8 Å apart. In that cell, at one mean-value k-point, away from Γ, VASP relaxed two starting distortions with PBEsol, in which none bound the electron, and then the likeliest of them with r²SCAN. In r²SCAN, at that k-point, the undistorted cell's lowest empty orbital is 67% on Ag and 30% on O, counting only what lies within spheres about the atoms, which would miss much of it if it is s-like.", "No self-trapped electron was found. From the likeliest starting structure it spread too far to count as localised in both functionals, even when the forces that it exerts on the atoms were artificially increased. So the trapping energy is given as 0. A large polaron, wider than the cell, isn't ruled out."]}, "run_times": {"this_property": ["Our DFT code, r²SCAN single point (12 atoms, 56 k-points): 8 s on 4 vCPUs (Intel Xeon 6975P-C).", "Our DFT code, r²SCAN DFPT Γ-point phonons, permittivity and Born charges with their ground state (12 atoms, 96 k-points, further k-points of its own for the field's response): 5.8 min on 4 vCPUs (Intel Xeon Platinum 8375C).", "Our DFT code, r²SCAN DFPT Γ-point phonons with their ground state (12 atoms, 432 k-points): 5 s on one H100 GPU."]}}